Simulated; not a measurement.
{"material": "amorphous Al₀.₇Ta₀.₃O₁.₈ on Si", "family": "amorphous insulators on silicon, germanium and other cubic channels", "design": {"channel": "Si", "host": "Al", "guest": "Ta", "share": 0.3, "nitrogen": 0}, "what": "one cell of amorphous Al₀.₇Ta₀.₃O₁.₈", "formula": "Al28Ta12O72", "method": "Quenched from the melt with the learned potential PET-MAD, which also gave the vibrations, and relaxed with its cell in r²SCAN (our DFT code). The gap with vibrations is from one snapshot, so its difference from the gap at rest is noisy. A gap is at Γ. It passes over one filled level for every 20 anions, and up to as many empty ones that are spread over fewer than ten atoms. The number of empty levels that are passed over is 4 in r²SCAN, 4 in HSE06, and in dielectric-dependent PBE0 4 at rest and 3 in the snapshot. So those four gaps may not all end on the same level. With 3 empty levels passed over in each, and the same filled ones, the gaps would be 4.39, 5.59, 7.04 and 6.62 eV. Our DFT code is version 0.2.0, and VASP is version 6.6.1, in our patched build r10. PET-MAD gives forces in two ways, as the gradient of its energy and by a quicker direct prediction, which needn't agree with it. This cell was quenched with the gradient, and the glasses in the method's own check against measurements with the direct forces. The optical permittivity is from r²SCAN in VASP.", "check_against_measurements": {"summary": "This method failed its check, against internal photoemission from one group on 12 channels and photoemission from seven groups on silicon. Between channels, a change in the insulator's conduction edge over the channel's valence edge was 0.68 eV off (root mean square), where 0.5 was allowed and predicting no change gives 0.70. A change of insulator was 0.69 eV off for electrons, against 0.64, and 0.87 for holes, against 0.92. Without silica, both were about twice as far off as predicting no change. Against internal photoemission, the conduction edges of insulators other than silica lay 0.5 eV too low on silicon, on average, and 0.5 eV too high on germanium. Barriers for holes were 0.7 eV too high on average, and Al₂O₃'s and HfO₂'s on silicon 0.9 to 2.3 eV too high. Nine of the alloy channels weren't compared, SiGe among them. The channel's gap, which the barrier for electrons subtracts, is unchecked, as are the density, the permittivity and the bonds.", "properties": {}}, "caveats": ["By our own rule, a cell is partly crystallised if its cations' strongest Bragg peak is over half a perfect crystal's. Glassy ones have 0.15 to 0.4 of it, and some lie between.", "The hybrid's gaps of these glasses can miss those of real films by about 2 eV either way. Silica's is 9.9 eV against a measured 8.9 (Afanas'ev and Stesmans, 2000)."], "quench_ps": 13.8, "partly_crystallised": false, "density_g_cm3": 4.805, "optical_permittivity_zz": 3.159, "gap_ev": {"r2scan": 4.548, "hse06": 5.716, "dielectric_dependent_pbe0": 7.146, "dielectric_dependent_pbe0_with_vibrations": 6.621}, "cations": {"Al": {"anions_around": 4.393, "median_bond_angstrom": 1.8}, "Ta": {"anions_around": 5.833, "median_bond_angstrom": 1.989}}, "largest_force_left_ev_angstrom": 0.052, "structure_from_learned_potential": {"lattice_angstrom": [[11.262, 0.0, 0.0], [0.0, 11.262, 0.0], [0.0, 0.0, 11.262]], "sites_fractional": [["O", 0.4558, 0.4413, 0.4354], ["Al", 0.864, 0.9641, 0.9966], ["Al", 0.6687, 0.214, 0.252], ["Al", 0.1608, 0.3354, 0.3026], ["Al", 0.9497, 0.1558, 0.2077], ["O", 0.4365, 0.4439, 0.1951], ["O", 0.5502, 0.0689, 0.681], ["O", 0.2601, 0.1377, 0.037], ["Al", 0.7927, 0.2863, 0.8531], ["O", 0.3499, 0.8359, 0.0582], ["O", 0.372, 0.6595, 0.4463], ["Ta", 0.9562, 0.0567, 0.7089], ["Al", 0.5341, 0.3355, 0.8569], ["O", 0.0337, 0.3634, 0.3976], ["O", 0.8714, 0.367, 0.9598], ["O", 0.2398, 0.4558, 0.3872], ["O", 0.2684, 0.6444, 0.2095], ["O", 0.934, 0.7486, 0.2877], ["O", 0.7864, 0.8938, 0.3936], ["Al", 0.2651, 0.8004, 0.1908], ["Ta", 0.3635, 0.5501, 0.3045], ["Ta", 0.8152, 0.7918, 0.7641], ["Al", 0.7838, 0.7296, 0.3762], ["Al", 0.4221, 0.7512, 0.9443], ["O", 0.5577, 0.8719, 0.2358], ["O", 0.2502, 0.7472, 0.6501], ["Ta", 0.7762, 0.4856, 0.6174], ["O", 0.1141, 0.5235, 0.9384], ["O", 0.6629, 0.3383, 0.1504], ["Al", 0.616, 0.0929, 0.9959], ["O", 0.642, 0.7317, 0.4491], ["Al", 0.1964, 0.992, 0.746], ["O", 0.9019, 0.8138, 0.0404], ["O", 0.3459, 0.1728, 0.7924], ["O", 0.3381, 0.848, 0.3221], ["O", 0.5045, 0.9937, 0.4093], ["Ta", 0.546, 0.1117, 0.5207], ["O", 0.3309, 0.5178, 0.6259], ["Ta", 0.8478, 0.0349, 0.4418], ["O", 0.7138, 0.9808, 0.9789], ["Al", 0.9715, 0.5058, 0.4426], ["O", 0.8757, 0.9589, 0.5928], ["Al", 0.5877, 0.7363, 0.1712], ["Al", 0.6152, 0.7347, 0.605], ["O", 0.9756, 0.017, 0.329], ["O", 0.967, 0.154, 0.5526], ["O", 0.5207, 0.6145, 0.6481], ["O", 0.4727, 0.8136, 0.5669], ["Al", 0.2482, 0.145, 0.1934], ["Al", 0.3357, 0.9976, 0.0231], ["O", 0.6846, 0.8503, 0.6873], ["O", 0.8608, 0.1703, 0.7796], ["O", 0.132, 0.8719, 0.194], ["O", 0.1221, 0.5648, 0.6924], ["O", 0.5528, 0.2186, 0.3604], ["Al", 0.0327, 0.2938, 0.5435], ["O", 0.1818, 0.3298, 0.5906], ["O", 0.5545, 0.6954, 0.0234], ["O", 0.9833, 0.5595, 0.1198], ["O", 0.7311, 0.7109, 0.2238], ["O", 0.2724, 0.3754, 0.8108], ["O", 0.3037, 0.2492, 0.3016], ["O", 0.7077, 0.1234, 0.5073], ["O", 0.1252, 0.2898, 0.9564], ["O", 0.6474, 0.4277, 0.5442], ["O", 0.1624, 0.4057, 0.1642], ["O", 0.7562, 0.6892, 0.8791], ["Al", 0.4953, 0.4679, 0.5901], ["Al", 0.33, 0.2861, 0.6804], ["Al", 0.2796, 0.2472, 0.9233], ["O", 0.0789, 0.8299, 0.4592], ["O", 0.104, 0.1172, 0.7541], ["O", 0.0823, 0.9059, 0.6882], ["O", 0.4995, 0.662, 0.2744], ["O", 0.4739, 0.0433, 0.9513], ["O", 0.3235, 0.9869, 0.6566], ["Al", 0.4197, 0.2982, 0.3929], ["Ta", 0.8826, 0.6857, 0.1372], ["Al", 0.0383, 0.8711, 0.3131], ["Ta", 0.2235, 0.5344, 0.8179], ["O", 0.9474, 0.7246, 0.687], ["O", 0.745, 0.6433, 0.6532], ["O", 0.5833, 0.4626, 0.9478], ["O", 0.9252, 0.0755, 0.0792], ["O", 0.8081, 0.1617, 0.3006], ["O", 0.3405, 0.6356, 0.8802], ["O", 0.2754, 0.9621, 0.8769], ["O", 0.9241, 0.3249, 0.1662], ["O", 0.0892, 0.5954, 0.4868], ["O", 0.3599, 0.0328, 0.1883], ["Al", 0.5021, 0.0148, 0.2439], ["Al", 0.3813, 0.6796, 0.6055], ["Al", 0.6641, 0.5963, 0.9618], ["Ta", 0.4321, 0.9924, 0.7808], ["O", 0.43, 0.3068, 0.9782], ["O", 0.894, 0.9329, 0.8336], ["O", 0.7499, 0.4045, 0.7591], ["O", 0.9303, 0.4158, 0.5782], ["O", 0.7626, 0.553, 0.0766], ["O", 0.6487, 0.2296, 0.9056], ["Al", 0.198, 0.489, 0.5457], ["Al", 0.5201, 0.3889, 0.0803], ["O", 0.4818, 0.3587, 0.7113], ["O", 0.5948, 0.1109, 0.157], ["Al", 0.8017, 0.3986, 0.097], ["Ta", 0.093, 0.7492, 0.6007], ["Ta", 0.4749, 0.7986, 0.3947], ["Ta", 0.0499, 0.4008, 0.0462], ["O", 0.8387, 0.583, 0.4342], ["O", 0.1048, 0.1889, 0.2406], ["O", 0.4094, 0.2243, 0.5383], ["O", 0.4724, 0.8372, 0.8241]]}, "structure_after_r2scan": {"lattice_angstrom": [[11.474, 0.081, 0.015], [0.081, 11.023, 0.131], [0.015, 0.131, 11.147]], "sites_fractional": [["O", 0.4655, 0.443, 0.4287], ["Al", 0.86, 0.9646, 0.9962], ["Al", 0.6694, 0.2156, 0.2489], ["Al", 0.1605, 0.3316, 0.2989], ["Al", 0.9496, 0.1557, 0.2072], ["O", 0.4354, 0.4385, 0.1952], ["O", 0.5449, 0.0711, 0.6819], ["O", 0.2605, 0.1406, 0.0358], ["Al", 0.7943, 0.2901, 0.8552], ["O", 0.3531, 0.836, 0.0637], ["O", 0.3668, 0.6588, 0.448], ["Ta", 0.9553, 0.0557, 0.7141], ["Al", 0.5404, 0.3399, 0.8565], ["O", 0.0386, 0.3628, 0.3972], ["O", 0.8739, 0.3728, 0.958], ["O", 0.2494, 0.4449, 0.3853], ["O", 0.2653, 0.6455, 0.2111], ["O", 0.9316, 0.7518, 0.2944], ["O", 0.7818, 0.895, 0.403], ["Al", 0.2638, 0.8045, 0.1939], ["Ta", 0.3661, 0.5515, 0.3033], ["Ta", 0.8118, 0.7977, 0.7474], ["Al", 0.7776, 0.7318, 0.3802], ["Al", 0.4241, 0.7494, 0.95], ["O", 0.5554, 0.879, 0.2411], ["O", 0.2523, 0.7185, 0.6824], ["Ta", 0.7777, 0.4869, 0.6098], ["O", 0.1159, 0.5343, 0.9292], ["O", 0.6666, 0.3448, 0.1495], ["Al", 0.6156, 0.0904, 0.9928], ["O", 0.6347, 0.7314, 0.4489], ["Al", 0.1941, 0.9821, 0.7513], ["O", 0.9075, 0.8153, 0.0418], ["O", 0.3413, 0.1758, 0.7894], ["O", 0.3344, 0.8527, 0.325], ["O", 0.5012, 0.994, 0.4165], ["Ta", 0.5442, 0.1173, 0.5208], ["O", 0.3314, 0.5006, 0.6196], ["Ta", 0.8446, 0.0371, 0.4462], ["O", 0.7121, 0.9745, 0.9805], ["Al", 0.9733, 0.5062, 0.4408], ["O", 0.8742, 0.9518, 0.6017], ["Al", 0.5896, 0.7435, 0.1737], ["Al", 0.607, 0.7336, 0.6065], ["O", 0.9699, 0.0157, 0.3329], ["O", 0.9641, 0.1501, 0.5526], ["O", 0.5186, 0.6057, 0.6482], ["O", 0.4642, 0.8099, 0.5711], ["Al", 0.2457, 0.1403, 0.1934], ["Al", 0.3417, 0.0005, 0.0249], ["O", 0.6758, 0.8549, 0.6806], ["O", 0.8647, 0.1744, 0.7821], ["O", 0.1326, 0.8785, 0.1998], ["O", 0.1166, 0.5546, 0.6821], ["O", 0.5449, 0.2141, 0.3488], ["Al", 0.0342, 0.2902, 0.5455], ["O", 0.1793, 0.3227, 0.5927], ["O", 0.5596, 0.7011, 0.0258], ["O", 0.9839, 0.561, 0.1219], ["O", 0.7305, 0.7155, 0.2268], ["O", 0.279, 0.3864, 0.8132], ["O", 0.2994, 0.2421, 0.3007], ["O", 0.7042, 0.127, 0.5076], ["O", 0.1266, 0.2944, 0.9472], ["O", 0.6538, 0.4222, 0.5388], ["O", 0.1599, 0.4044, 0.1579], ["O", 0.7576, 0.6989, 0.8724], ["Al", 0.5035, 0.4597, 0.5839], ["Al", 0.3317, 0.2979, 0.6789], ["Al", 0.2826, 0.2533, 0.9214], ["O", 0.0861, 0.8268, 0.4663], ["O", 0.1013, 0.1091, 0.7562], ["O", 0.0851, 0.8883, 0.7012], ["O", 0.4964, 0.6653, 0.2722], ["O", 0.4753, 0.0436, 0.9495], ["O", 0.3163, 0.9818, 0.6572], ["Al", 0.414, 0.3027, 0.383], ["Ta", 0.8829, 0.688, 0.1424], ["Al", 0.0392, 0.8691, 0.3195], ["Ta", 0.2285, 0.5488, 0.8106], ["O", 0.941, 0.7161, 0.6698], ["O", 0.7396, 0.6462, 0.649], ["O", 0.5879, 0.4689, 0.946], ["O", 0.9186, 0.0781, 0.0776], ["O", 0.8064, 0.1633, 0.3016], ["O", 0.3461, 0.6285, 0.8959], ["O", 0.2769, 0.9613, 0.8817], ["O", 0.9267, 0.3244, 0.1658], ["O", 0.0935, 0.592, 0.4756], ["O", 0.3654, 0.0359, 0.1882], ["Al", 0.5035, 0.0279, 0.2494], ["Al", 0.3799, 0.6712, 0.6077], ["Al", 0.6687, 0.6043, 0.96], ["Ta", 0.4259, 0.9933, 0.779], ["O", 0.4366, 0.3087, 0.9761], ["O", 0.8907, 0.9311, 0.8339], ["O", 0.7506, 0.4082, 0.7567], ["O", 0.9308, 0.4128, 0.5771], ["O", 0.7663, 0.559, 0.0762], ["O", 0.6538, 0.2305, 0.9059], ["Al", 0.1973, 0.4815, 0.5407], ["Al", 0.5232, 0.3917, 0.0787], ["O", 0.4891, 0.3538, 0.71], ["O", 0.5987, 0.1134, 0.1529], ["Al", 0.8059, 0.4017, 0.0978], ["Ta", 0.0935, 0.7366, 0.6085], ["Ta", 0.4699, 0.8021, 0.3959], ["Ta", 0.0508, 0.4051, 0.0375], ["O", 0.8386, 0.5823, 0.437], ["O", 0.1036, 0.1835, 0.2392], ["O", 0.4098, 0.2324, 0.5348], ["O", 0.4706, 0.8347, 0.8242]]}, "run_times": ["r²SCAN and HSE06 on the channel's crystal in our DFT code (8 atoms): 26 s on 16 vCPUs (Intel Xeon).", "melt and quench of the insulator on the channel with PET-MAD, 10 runs (227 atoms): 922 to 2,918 s each on 16 vCPUs (AMD EPYC).", "r²SCAN relaxation of the stack in our DFT code, 10 runs (227 atoms): 101 to 297 s each on 16 vCPUs (AMD EPYC, Intel Xeon).", "melt, quench and vibrations of the glass with PET-MAD, on its energy's gradient, 6 runs (112 atoms): 3,404 to 3,529 s each on 4 vCPUs (AMD EPYC).", "r²SCAN relaxation of the glass in our DFT code, 6 runs (112 atoms): 133 to 341 s each on 16 vCPUs (AMD EPYC, Intel Xeon).", "levels of the glass in our DFT code, once with HSE06 and twice with dielectric-dependent PBE0, 6 runs (112 atoms): 190 to 817 s each on 16 vCPUs (AMD EPYC, Intel Xeon)."]}